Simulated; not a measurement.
{"property": "binding energies and charge levels of a defect pair", "host": "wurtzite ZnO", "formula": "ZnO", "space_group": "P6_3mc", "defect": "Cl on a site of O next to Li on a site of Zn", "symbol": "Cl_O–Li_Zn", "method": "The defects' values and the gaps are calculated by DFT, and not measured. The main ones are the hybrid HSE06's, with PBE0's and r²SCAN's beside them where those were obtained. The program is the DFT code, a plane-wave PAW code, at 420 eV, with one mean-value k-point in each supercell. In every functional the cell is held at r²SCAN's lattice, and the host's sites and the distances between them are r²SCAN's. At each charge r²SCAN relaxed many starts in the small cell (sites, bonds made or broken, spins and random moves), and the best of those in the main cell. HSE06 then relaxed the best few at the charges that might be stable, with further starts where a carrier might settle on one atom. PBE0, whose gap is wider, relaxed HSE06's lowest states again. Charged cells have Kumagai and Oba's correction (Phys. Rev. B 89, 195205), by our own code, with the static permittivity. Band edges are the perfect crystal's in the same functional, a hybrid's from a coarse mesh plus r²SCAN's change to a fine one, and they aren't shifted to the measured gap. As a check of the size, r²SCAN's lowest structures were relaxed again in the large cell. There is no spin–orbit coupling, dispersion term or vibrational energy. Each run's spin is collinear and fixed. Open shells with no net spin were tried only on dangling bonds in a covalent crystal, or where some moments had turned over by themselves. Holes on separate anions were mostly tried only with parallel spins, so their net spin is undecided.", "known_error": "Against 60 measured levels of pairs, most of them in Si and none a deep one in an oxide, this method's HSE06 missed by 0.09 eV on average and by at most 0.42, so close levels or spins may be in the wrong order, and 14 of the 60 came out metastable or at or beyond a band's edge. Against 18 measured binding energies HSE06 missed by 0.21 eV on average and by at most 0.74, nearly always binding too strongly. Other functionals' values weren't checked against measurements. Levels in wide-gap oxides and nitrides are probably less sure, since they move with the share of exact exchange. The large cell moved about 95% of r²SCAN's levels and bindings by 0.09 eV or less, though it tends to move a layered host's further. Searching 61 defects again, with three times the random moves, found a lower state in HSE06 for 5 of them, by 0.2 to 0.5 eV, and at 7 of 183 stable charges.", "definitions": "The two parts are nearest neighbours of their kinds of site, and an interstitial lies beside its partner or on an atom beside it. A binding energy is the separate parts' energy less the pair's, so it's positive where they attract. At a fixed charge the parts share it in the cheapest way that their counted states allow, which may leave a hole (h⁺) or an electron (e⁻) to the crystal. At a given Fermi level each has its own stable charge, and electrons come and go at that level. A neutral defect is the lowest of its neutral state and its charged ones with their carriers given to the crystal, at the band's edge or self-trapped. Each charge has the lowest sites, shape and spin that were found for it, so a level may join states on unlike sites. Levels are thermodynamic. Stable charges, structures and unlabelled values are HSE06's. A level at or just beyond an edge is of a localised state, and may lie inside the real gap, above all where HSE06's is too narrow. Another functional's values are for the same charges, from its own valence band, and may lie outside its own gap. They're left out where no such state was obtained in it, or its lowest isn't counted. A state isn't counted if a carrier has over 30% of its weight spread on the far half of the atoms, so shallow, hydrogen-like levels are missing, and such a donor or acceptor shows as charged across the gap. Nor is one in which the host breaks down at an extreme charge, by joining its anions with more holes than the parts bring or by further atoms leaving their sites, though most that have a milder charge's shape do count, as do most pairs with v_O at +2. Such states weren't searched in full. A state's energy is its cell's less the perfect cell's, with its electrons exchanged at the valence band's top and no reservoir for its atoms. Its nearest atoms are in Å from its middle. An atom's moment is the spin in its share of the cell, which can be a neighbour's dangling bond's. A small v is a vacancy.", "notes_with_values_in_HSE06_unless_they_name_another_method": ["Some of these results are doubtful; see the notes after them."], "band_gap_eV": {"HSE06": 2.53, "PBE0": 3.21, "r2SCAN": 1.24}, "binding_energies": {"at_fixed_charge": [{"reaction": "Cl_O(+1) + Li_Zn(-1) → Cl_O–Li_Zn(0)", "binding_eV": {"HSE06": 0.91, "PBE0": 0.91, "r2SCAN": 0.85, "r2SCAN_in_the_large_cell": 0.84}}], "by_fermi_level_in_HSE06": [{"fermi_level": "the valence band's top", "reaction": "Cl_O(+1) + Li_Zn(0) + e⁻ → Cl_O–Li_Zn(0)", "binding_eV": {"HSE06": 0.77}}, {"fermi_level": "mid-gap", "reaction": "Cl_O(+1) + Li_Zn(-1) → Cl_O–Li_Zn(0)", "binding_eV": {"HSE06": 0.91}}, {"fermi_level": "the conduction band's bottom", "reaction": "Cl_O(+1) + Li_Zn(-1) → Cl_O–Li_Zn(0)", "binding_eV": {"HSE06": 0.91}}], "between_neutral_defects_in_HSE06": {"binding_eV": {"HSE06": 3.3}, "with_their_carriers_in_the_crystal": ["Cl_O(+1)"]}, "further_apart_in_r2SCAN": {"charge": 0, "about": "Some pairings beyond nearest neighbours, on the nearest pair's kinds of site, each relaxed once at its spin, with no search. A negative energy means that it's bound more strongly.", "pairings": [{"sites_apart_Å": 3.23, "energy_above_the_nearest_pair_eV": {"r2SCAN": 0.42}}, {"sites_apart_Å": 3.79, "energy_above_the_nearest_pair_eV": {"r2SCAN": 0.46}}, {"sites_apart_Å": 3.79, "energy_above_the_nearest_pair_eV": {"r2SCAN": 0.47}}, {"sites_apart_Å": 4.57, "energy_above_the_nearest_pair_eV": {"r2SCAN": 0.46}}]}}, "stable_charges_in_HSE06": [0], "charge_transition_levels": [], "parts_alone": {"Cl_O": {"stable_charges_in_HSE06": [1], "charge_transition_levels": []}, "Li_Zn": {"stable_charges_in_HSE06": [0, -1], "charge_transition_levels": [{"transition": "(0/-1)", "above_valence_band_eV": {"HSE06": 0.13, "PBE0": 0.5}, "below_conduction_band_in_HSE06_eV": 2.4}]}}, "states": [{"method": "HSE06", "charge": 1, "stable_for_fermi_levels_eV": null, "net_spin_μB": 1, "structure": "One Cl lies on a 4-fold site of O, with 1 Li at 2.27 Å and 3 Zn at 2.36 to 2.42 Å. One Li lies 0.49 Å from a 4-fold site of Zn, with 3 O at 1.82 to 2.26 Å and 1 Cl at 2.27 Å. Those two atoms are 2.27 Å apart. Its largest moments, in μB, are 0.71 on O.", "energy_eV": {"HSE06": 2599.638}, "of_which_Kumagai_Oba_correction_eV": 0.148}, {"method": "HSE06", "charge": 0, "stable_for_fermi_levels_eV": [0.0, 2.53], "net_spin_μB": 0, "structure": "One Cl lies on a 4-fold site of O, with 1 Li at 2.32 Å and 3 Zn at 2.34 to 2.37 Å. One Li lies 0.43 Å from a 4-fold site of Zn, with 3 O at 1.90 Å and 1 Cl at 2.32 Å. Those two atoms are 2.32 Å apart.", "energy_eV": {"HSE06": 2599.298}, "of_which_Kumagai_Oba_correction_eV": 0, "nearest_atoms": ["Cl 0.00 1.09 -0.39", "Li 0.00 -1.09 0.39", "O 1.63 -1.67 -0.38", "O -1.63 -1.67 -0.38", "O 0.00 -0.71 2.26", "Zn 1.89 2.26 0.36", "Zn -1.89 2.26 0.36", "Zn 0.00 1.16 -2.76"], "next_state_found": {"method": "HSE06", "higher_by_eV": {"HSE06": 0.03}, "net_spin_μB": 0, "structure": "One Cl lies on a 4-fold site of O, with 1 Li at 2.34 Å and 3 Zn at 2.34 to 2.35 Å. One Li lies 0.47 Å from a 4-fold site of Zn, with 3 O at 1.90 to 1.91 Å and 1 Cl at 2.34 Å. Those two atoms are 2.34 Å apart."}}], "search": {"charges_tried": [-2, -1, 0, 1, 2], "r2SCAN_relaxations_in_the_small_cell": 159, "r2SCAN_relaxations_in_the_main_cell": 9, "HSE06_relaxations": 10}, "host_crystal": {"lattice": "relaxed in r²SCAN", "primitive_cell_Å": ["3.2351 0.0000 0.0000", "-1.6176 2.8017 0.0000", "0.0000 0.0000 5.2112"], "atoms_Å": ["Zn 0.0000 1.8678 5.2096", "Zn 1.6176 0.9339 2.6040", "O 0.0000 1.8678 1.9767", "O 1.6176 0.9339 4.5823"], "static_permittivity_in_r2SCAN_xx_yy_zz": [8.8, 8.8, 9.7], "supercells": {"small": {"atoms": 72, "nearest_image_Å": 10}, "main": {"atoms": 140, "nearest_image_Å": 12.4, "matrix": [[2, 4, -1], [1, -3, -1], [-4, -3, -1]], "k_point": [0.23, -0.23, 0.25]}, "large": {"atoms": 280, "nearest_image_Å": 16}}}, "notes_on_the_results": {"notes_with_values_in_HSE06_unless_they_name_another_method": ["Li_Zn(0) has a state whose carrier is too diffuse for this cell (36% of it is on the far half of the atoms), which isn't counted. As the cell gives it, it would be stable by up to 0.06 eV, so a level near that band may be missing.", "HSE06 probably holds Li_Zn's hole far too weakly. Published DFT with a correction for holes (Lany and Zunger, 2009, arXiv:0905.0018) finds a deep acceptor, with the hole on one O and (0/-1) at 0.86 eV above the valence band. If so, whatever rests on neutral Li_Zn, or on a Fermi level at that band, is off by as much as the levels differ."]}, "run_times": ["search of many r²SCAN relaxations, four at a time, in the small cell, 8 runs (72 atoms): 281 to 786 s each on 16 vCPUs (AMD EPYC).", "r²SCAN relaxation, in the main cell, 17 runs: 40 to 156 s each on 8 vCPUs (AMD EPYC).", "HSE06 band edges, in the primitive cell (4 atoms): 8 s on 32 vCPUs (AMD EPYC).", "r²SCAN band edges, in the primitive cell, 2 runs (4 atoms): 5 to 10 s each on 32 vCPUs (AMD EPYC).", "HSE06 relaxation, in the main cell, 11 runs: 5 to 32 s each on one H100.", "r²SCAN relaxation, in the large cell: 57 s on 32 vCPUs (AMD EPYC).", "r²SCAN relaxation, in the large cell: 6 s on one H100.", "PBE0 relaxation, in the main cell, 2 runs: 5 to 6 s each on one H100.", "PBE0 band edges, in the primitive cell (4 atoms): 7 s on 32 vCPUs (AMD EPYC)."]}